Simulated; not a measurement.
{"title": "SF₄ breaking the Si–O back bond of (*O)₃SiF, on α-cristobalite SiO₂(101) with 4.9 single silanols per nm²", "sort": "cleavage of a back bond", "process": "chemical etching, by neutral molecules or atoms in a vacuum, with no ions, light or solvent", "equation": "(*O)₃SiF + SF₄(g) → (*O)₂SiF₂ + *OSF₃", "notation": "A star marks an atom that is bound to the rest of the solid, a dot a dangling bond, and (g) one molecule or atom in the gas.", "surface": "α-cristobalite SiO₂(101) with 4.9 single silanols per nm². On the reacting Si atom, F took the place of OH.", "molecules": ["SF₄, sulfur tetrafluoride"], "series": [{"series": "A molecule breaks one of a surface atom's bonds (the proton's relay: none; the surface: α-cristobalite SiO₂(101) with 4.9 single silanols per nm²; the site: 1; the bond: to *O (a back bond); the atom's end groups: F; the atom's bonds to the solid: 3)", "what_changes": "the etchant", "here": "SF₄"}, {"series": "A molecule breaks one of a surface atom's bonds (the etchant: SF₄; the proton's relay: none; the atom's end groups: F; the atom's bonds to the solid: 3; the kind of bond: one to the solid)", "what_changes": "the surface and its site", "here": "α-cristobalite SiO₂(101) with 4.9 single silanols per nm²; site 1; (*O)₃SiF; bond to *O (a back bond)"}, {"series": "A molecule breaks one of a surface atom's bonds (the etchant: SF₄; the proton's relay: none; the surface: α-cristobalite SiO₂(101) with 4.9 single silanols per nm²; the site: 1; the atom's end groups at first: F; the kind of bond: one to the solid; the earlier steps' gas: HF)", "what_changes": "the number of earlier steps on that atom", "here": "0, (*O)₃SiF, bond to *O (a back bond)"}], "method": {"slab": "The slab was cut from the bulk crystal, with two sheets of tetrahedra. Its lowest layers are held at the bulk's places, and their cut bonds are capped with H. Its top was annealed with the learned potential PET-MAD-S 1.6, and r²SCAN+rVV10 then chose among several forms. For this record DFT relaxed all but the 40 held atoms of the slab's 111 (Si₃₂H₁₅O₆₃F), in a periodic cell of 12.86 by 12.86 Å at 99° (1.63 nm²) that is 25 Å high. The cell's sides and the held atoms' places were set beforehand, with our DFT code, another plane-wave PAW code.", "dft": "Plane-wave PAW DFT in VASP 6.6.1, with a cutoff of 500 eV, the Γ point alone, Gaussian smearing of 0.01 eV and a dipole correction. Each gas is one molecule in a box, at the same cutoff. The PAW datasets are VASP's F_GW_new, H_GW, O_GW_new, S_h and Si, whose projectors are applied in real space on slabs. Structures were converged on r²SCAN+rVV10's own forces, to 0.03 eV/Å unless a doubt says otherwise, by our optimiser, in which a learned potential only chooses the next point. Each energy is then a single point from a fresh start, with its total moment held at a whole number. Where a closed shell on a slab had orbitals that polarise easily, or a narrow gap, a start with opposed moments was tried too, and a triplet if that won, if the gap was narrow or, in r²SCAN+rVV10, if one atom had filled and empty levels close together. A molecule with a small gap was tried at other total moments. Other methods began from r²SCAN+rVV10's moments, and on a slab kept an open shell's total. The lowest state is given, and that search can miss a lower one. The values in HSE06-D3(BJ), rev-vdW-DF2 and RPBE are such single points on r²SCAN+rVV10's structures, and not those methods' own minima or saddles. RPBE has no dispersion term, so can put a state that dispersion binds, as it does a large adsorbed molecule, far too high. Short launches in RPBE start each run, seed its spins, and print the charges of r²SCAN+rVV10's orbitals, which they then hold still. Their energies and forces, of which VASP can warn, aren't used. HSE06's exact exchange is on VASP's coarser grid (PRECFOCK = Fast), which by an estimate puts about 1% of such cases off by 0.02 to 0.05 eV, or over 10% of a small value.", "search": "Paths were searched with the potential PET-MAD (PET-MAD-S 1.6, learned from r²SCAN without spin), with D3(BJ) added. From 6 choices of reacting atoms it relaxed 172 poses with the bonds half made, tried to climb from 22 of them to saddles, and drove the bonds from 16 other starts, and found 32 paths, repeats included. 5 of the lowest paths were then tried in DFT. The record gives one that runs downhill from the gas if there is one, and otherwise the lowest, preferring those without side reactions. Each saddle has a negative curvature in DFT, and was followed down on both sides. A lower path, or another reaction altogether, may exist. Any barrier between the gas and the path's start wasn't searched for in DFT. Beside those counts, a second search from 31 new starts, with another learned potential, offered DFT two further paths. The path that is given came from it. The lowest product was also sought by a second search, from new starts.", "clusters": "A value “on a cluster” is the slab's in HSE06-D3(BJ), plus the named method's less HSE06-D3(BJ)'s on H5F5O3SSi2, which is cut from each structure around the reacting atoms, with H on its 5 cut bonds. A gas is its own cluster. Those runs are PySCF's, all-electron and scalar-relativistic (X2C), with density fitting and no counterpoise correction. The functionals are in x2c-TZVPPall with added diffuse functions, and the VV10 and rVV10 terms are evaluated on densities that were converged without them. CCSD(T) is on restricted Hartree–Fock orbitals in x2c-TZVPPall, with a frozen core, and without the empty natural orbitals that MP2 and HSE06 hardly fill. MP2 adds those orbitals and the step to x2c-QZVPPall with diffuse functions, without extrapolating. Whatever the cluster leaves out, such as most of a molecule's binding by dispersion, stays the hybrid's. As a test of the cut, the change from r²SCAN+rVV10 to HSE06-D3(BJ) in the barrier differs by 0.01 eV between cluster and slab, or 1% of that value. In six steps of deposition, ωB97M-V's values on a cluster lay a mean 0.07 eV (6%) from its values on the whole slab in our DFT code, mostly binding more, and 0.19 eV (25%) for one adsorption.", "zero_point_terms": "They are harmonic, from the vibrations of 11 atoms at and around the reacting bonds, with all the others held. DFT's are from central differences of 0.03 Å, which soften the turning of an X–H, so that a free H₂'s or HF's reads up to about 200i cm⁻¹. "}, "known_errors": ["Where 17 saddles from the same search were set against experiments, mostly for small molecules on silicon and metals, r²SCAN+rVV10's energy from the gas was off by 0.38 eV on average (70% of their mean size), and too low in 16. Against seven measured activation energies of eliminations from silanes, halodisilanes and germanes in the gas, r²SCAN+rVV10 with zero-point terms was off by 0.18 eV on average (8%), and missed our mark on the changes between like reactions (0.28 eV off, or about 100% of their mean size). On those molecules ωB97M-V (7%) and CCSD(T) (5%) met our marks. The highest step of one atom's removal didn't predict the measured activation energies of eight whole etches of Si and SiO₂, and missed our mark. Three of those, all by halogens or their atoms, had a stage for which no path to a stable product was found, and the other five were off by 0.8 eV on average (about 80%). These checks, and any counts of repeated searches, are from calculations in our DFT code, another code. The quickest 26 of 28 steps that were searched afresh in both codes had the same sort of outcome, though in one a search found only a part of the path. Their r²SCAN+rVV10 barriers and other energies differed by a mean 0.018 eV (under 2%), and by at most 0.05 eV but for two reaction energies (0.13 and 0.28 eV), whose searches probably found different products. The other 2 weren't compared.", "In a random 44 steps with a whole barrier, a harder search from another seed moved that by a mean 0.04 eV (3%), and lowered no highest saddle by over 0.05 eV, but in two it found only a barrier 0.3 or 0.5 eV (5 or 48%) higher. Of eight with a partial or stray path, it lowered one by 1.05 eV (75% of those barriers' mean). Of 11 with no barrier, it gave a saddle in one. ", "Energies are electronic ones, extrapolated to no smearing, with no zero-point, thermal or entropy terms and no spin–orbit coupling. They hold for this slab and coverage, and the slab's size wasn't varied for this case."], "reacting_bonds": {"mechanism_searched": "The reacting Si atom gains F, and the O atom from which it parts gains SF₃.", "site_and_mechanism": "directly", "bonds_to_form": ["Si81–F115", "O85–S112"], "bonds_to_break": ["F115–S112", "Si81–O85"]}, "outcome": "One saddle was found on the path.", "values": [{"quantity": "barrier", "definition": "The energy of the saddle less that of the adsorbed complex. The path itself starts 0.19 eV above the latter, and no barrier between those two was calculated.", "eV": {"r²SCAN+rVV10": 1.27, "CCSD(T) on a cluster": 1.42, "HSE06-D3(BJ)": 1.45, "rev-vdW-DF2": 1.33, "RPBE": 1.78, "ωB97M-V on a cluster": 1.38}, "agreement": "The slab's 3 methods with dispersion span 0.18 eV, or 14% of r²SCAN+rVV10's value.", "zero_point_term_to_add_eV": {"r²SCAN+rVV10": -0.01}}, {"quantity": "saddle's energy from the gas", "definition": "The energy of the saddle less that of the reactants apart. It's negative where the saddle lies below the gas's level.", "eV": {"r²SCAN+rVV10": 0.69, "CCSD(T) on a cluster": 0.9, "HSE06-D3(BJ)": 0.92, "rev-vdW-DF2": 0.81, "RPBE": 1.78, "ωB97M-V on a cluster": 0.86}, "agreement": "The slab's 3 methods with dispersion agree on the sign, and span 0.23 eV, or 33% of r²SCAN+rVV10's value. RPBE, without dispersion, has the same sign as r²SCAN+rVV10.", "zero_point_term_to_add_eV": {"r²SCAN+rVV10": 0.01}}, {"quantity": "reverse barrier", "definition": "The energy of the saddle less that of the path's end.", "eV": {"r²SCAN+rVV10": 0.23, "CCSD(T) on a cluster": 0.34, "HSE06-D3(BJ)": 0.3, "rev-vdW-DF2": 0.16, "RPBE": 0.16, "ωB97M-V on a cluster": 0.26}, "agreement": "The slab's 3 methods with dispersion span 0.14 eV, or 61% of r²SCAN+rVV10's value.", "zero_point_term_to_add_eV": {"r²SCAN+rVV10": -0.02}}, {"quantity": "adsorption energy", "definition": "The energy of the adsorbed complex less that of the reactants apart. It's negative where the gas binds, before it reacts. Only places near the reacting sites were searched.", "eV": {"r²SCAN+rVV10": -0.59, "CCSD(T) on a cluster": -0.52, "HSE06-D3(BJ)": -0.52, "rev-vdW-DF2": -0.52, "RPBE": 0.01, "ωB97M-V on a cluster": -0.52}, "agreement": "The slab's 3 methods with dispersion agree on the sign, and span 0.07 eV, or 12% of r²SCAN+rVV10's value.", "zero_point_term_to_add_eV": {"r²SCAN+rVV10": 0.02}}, {"quantity": "reaction energy", "definition": "The energy of the path's end less that of the reactants apart. It's negative where the step releases energy. The product is the minimum in which this path ends, and may not be the lowest.", "eV": {"r²SCAN+rVV10": 0.45, "CCSD(T) on a cluster": 0.57, "HSE06-D3(BJ)": 0.62, "rev-vdW-DF2": 0.65, "RPBE": 1.62, "ωB97M-V on a cluster": 0.59}, "agreement": "The slab's 3 methods with dispersion agree on the sign, and span 0.20 eV, or 44% of r²SCAN+rVV10's value. RPBE, without dispersion, has the same sign as r²SCAN+rVV10.", "zero_point_term_to_add_eV": {"r²SCAN+rVV10": 0.03}}, {"quantity": "reaction energy to the lowest product found", "definition": "The same equation's energy, to the lowest product of a separate search over sites and conformers, which a learned potential proposed and DFT relaxed. No path to that product was calculated. This case's series take this value. Its route or site: directly. In it Si81 is bonded to F113, F111, O57 and O78; O85 is bonded to S112 and Si61; S112 is bonded to O85, F114, F115 and F116; F113 is bonded to Si81.", "eV": {"r²SCAN+rVV10": 0.03, "HSE06-D3(BJ)": 0.27, "rev-vdW-DF2": 0.28, "RPBE": 1.38}, "agreement": "The slab's 3 methods with dispersion agree on the sign, and span 0.25 eV."}], "rate_constants": {"about": "log₁₀ of rates in s⁻¹ over one saddle at one site, by harmonic transition-state theory. Each takes its method's energies, and r²SCAN+rVV10's quantum vibrations of the atoms that the zero-point terms cover, with those under 50 cm⁻¹ raised to that. The spread is that of the methods with dispersion. It isn't the whole error, since tunnelling, other paths, anharmonic motion and the other atoms' entropy are left out. None is given where a barrier is too low for the theory, or from a molecule that the method binds by under 3kT. They haven't been checked against measurements, and aren't rates of growth or etching.", "tables": [{"of": "From the gas over the saddle. It's for a free site and an ideal gas at 1 Torr, and holds while adsorbed molecules mostly desorb again. None is given where they would mostly fill the site.", "rates": [{"celsius": 25, "log10_per_second": {"r²SCAN+rVV10": -12.0, "CCSD(T) on a cluster": -15.7, "HSE06-D3(BJ)": -16.0, "rev-vdW-DF2": -14.1, "RPBE": -30.6, "ωB97M-V on a cluster": -14.9}, "spread_in_decades": 4.0}, {"celsius": 250, "log10_per_second": {"r²SCAN+rVV10": -6.7, "CCSD(T) on a cluster": -8.8, "HSE06-D3(BJ)": -8.9, "rev-vdW-DF2": -7.8, "RPBE": -17.2, "ωB97M-V on a cluster": -8.3}, "spread_in_decades": 2.2}, {"celsius": 600, "log10_per_second": {"r²SCAN+rVV10": -3.6, "CCSD(T) on a cluster": -4.9, "HSE06-D3(BJ)": -5.0, "rev-vdW-DF2": -4.3, "RPBE": -9.9, "ωB97M-V on a cluster": -4.6}, "spread_in_decades": 1.4}]}, {"of": "From the adsorbed complex over the saddle. The molecule can desorb instead, so this doesn't rank gases by how readily they react.", "rates": [{"celsius": 25, "log10_per_second": {"r²SCAN+rVV10": -9.8, "CCSD(T) on a cluster": -12.2, "HSE06-D3(BJ)": -12.7, "rev-vdW-DF2": -10.7, "RPBE": null, "ωB97M-V on a cluster": -11.5}, "spread_in_decades": 2.9}, {"celsius": 250, "log10_per_second": {"r²SCAN+rVV10": -0.6, "CCSD(T) on a cluster": -2.0, "HSE06-D3(BJ)": -2.3, "rev-vdW-DF2": -1.1, "RPBE": null, "ωB97M-V on a cluster": -1.6}, "spread_in_decades": 1.7}, {"celsius": 600, "log10_per_second": {"r²SCAN+rVV10": 4.3, "CCSD(T) on a cluster": 3.4, "HSE06-D3(BJ)": 3.3, "rev-vdW-DF2": 4.0, "RPBE": null, "ωB97M-V on a cluster": 3.7}, "spread_in_decades": 1.0}]}, {"of": "Backwards from the path's end over the saddle.", "rates": [{"celsius": 25, "log10_per_second": {"r²SCAN+rVV10": 8.8, "CCSD(T) on a cluster": 7.0, "HSE06-D3(BJ)": 7.6, "rev-vdW-DF2": 10.0, "RPBE": 10.0, "ωB97M-V on a cluster": 8.3}, "spread_in_decades": 3.0}, {"celsius": 250, "log10_per_second": {"r²SCAN+rVV10": 10.4, "CCSD(T) on a cluster": 9.4, "HSE06-D3(BJ)": 9.8, "rev-vdW-DF2": 11.1, "RPBE": 11.1, "ωB97M-V on a cluster": 10.1}, "spread_in_decades": 1.7}, {"celsius": 600, "log10_per_second": {"r²SCAN+rVV10": 11.3, "CCSD(T) on a cluster": 10.7, "HSE06-D3(BJ)": 10.9, "rev-vdW-DF2": 11.7, "RPBE": 11.7, "ωB97M-V on a cluster": 11.1}, "spread_in_decades": 1.0}]}]}, "states": {"about": "All of these are r²SCAN+rVV10's, unless a key names another method. An atom's number is its place in the cell, and a bonded neighbour is any atom within about 1.3 times the sum of the covalent radii, which at a saddle can be a mere contact. Energies count from the surface before the step, with any arriving gas far away. An imaginary wavenumber is from DFT's curvature along a direction that the optimiser's model gave, so its size is roughly a lower limit. A slab's gap and edges are those of the whole thin slab at its k-points, surface states and underside included, so they aren't the material's own. Where a molecule has no bound empty level, its LUMO is a state of its box. The dipole is the whole cell's, and is positive where its positive end is on top. Bader's charges are from VASP's smooth valence density, in basins that critic2 found, and in tests lay up to 0.23 e from those of our DFT code (about 6% of Si's, and 10% of H's). ", "in_order": [{"state": "the surface before the step", "is": "a minimum", "lengths_Å": {"Si81–O85": 1.61}, "bonded_neighbours_Å": {"Si81": "F111 1.58, O85 1.61, O57 1.61, O78 1.61", "O85": "Si81 1.61, Si61 1.62"}, "bader_charges_e": {"Si81": 3.26, "O85": -1.62}, "gap_eV": {"r²SCAN+rVV10": 6.68, "HSE06-D3(BJ)": 7.75}, "band_edges_from_the_vacuum_eV": {"r²SCAN+rVV10": {"highest_filled": -8.21, "lowest_empty": -1.53}, "HSE06-D3(BJ)": {"highest_filled": -9.15, "lowest_empty": -1.4}}, "dipole_e_Å": -0.08, "angles_deg": {"Si81–O85–Si61": 141}}, {"state": "the arriving gas", "is": "a molecule of SF₄", "lengths_Å": {"F115–S112": 1.67}, "bonded_neighbours_Å": {"S112": "F113 1.56, F114 1.56, F115 1.67, F116 1.67", "F115": "S112 1.67"}, "bader_charges_e": {"S112": 2.6, "F115": -0.65}, "homo_lumo_gap_eV": {"r²SCAN+rVV10": 5.7, "HSE06-D3(BJ)": 7.05}}, {"state": "the adsorbed complex", "is": "a minimum off the path, the lowest that was found with the gas whole, which may lie at another site", "energy_eV": -0.59, "lengths_Å": {"F115–S112": 1.74, "F115–H102": 1.84, "S112–O97": 2.87}, "bonded_neighbours_Å": {"O97": "H101 0.97, Si73 1.63", "H102": "O98 0.97", "S112": "F114 1.55, F113 1.56, F116 1.65, F115 1.74", "F115": "S112 1.74"}, "bader_charges_e": {"O97": -1.48, "H102": 0.68, "S112": 2.58, "F115": -0.66, "sum over the atoms from the gas": -0.02}, "gap_eV": {"r²SCAN+rVV10": 5.59, "HSE06-D3(BJ)": 6.97}, "dipole_e_Å": -0.2}, {"state": "the path's start", "is": "a minimum", "energy_eV": -0.4, "lengths_Å": {"Si81–F115": 3.8, "O85–S112": 3.12, "F115–S112": 1.72, "Si81–O85": 1.61}}, {"state": "the saddle", "is": "a saddle", "energy_eV": 0.69, "lengths_Å": {"Si81–F115": 1.62, "O85–S112": 1.96, "F115–S112": 2.39, "Si81–O85": 2.17}, "angles_deg": {"S112–F115–Si81": 110, "O85–Si81–F115": 77, "F115–S112–O85": 66, "Si81–O85–S112": 107}, "bonded_neighbours_Å": {"Si81": "O57 1.61, O78 1.62, O85 2.17, F115 1.62, F111 1.65", "O85": "Si61 1.65, Si81 2.17, S112 1.96", "S112": "F113 1.55, F116 1.55, F114 1.63, O85 1.96", "F115": "Si81 1.62"}, "bader_charges_e": {"Si81": 3.26, "O85": -1.38, "S112": 2.53, "F115": -0.83, "sum over the atoms from the gas": -0.24}, "gap_eV": {"r²SCAN+rVV10": 4.77, "HSE06-D3(BJ)": 6.14}, "dipole_e_Å": 0.0}, {"state": "the path's end", "is": "a minimum", "energy_eV": 0.45, "lengths_Å": {"Si81–F115": 1.58, "O85–S112": 1.73, "F115–S112": 2.58, "Si81–O85": 3.04}, "bonded_neighbours_Å": {"Si81": "F115 1.58, F111 1.59, O57 1.59, O78 1.60", "O85": "Si61 1.63, S112 1.73", "S112": "F113 1.57, F116 1.58, F114 1.69, O85 1.73", "F115": "Si81 1.58"}, "bader_charges_e": {"Si81": 3.26, "O85": -1.35, "S112": 2.5, "F115": -0.83, "sum over the atoms from the gas": -0.3}, "gap_eV": {"r²SCAN+rVV10": 5.45, "HSE06-D3(BJ)": 6.79}, "dipole_e_Å": -0.2}]}, "structures": {"about": "Positions in Å of the reacting groups and the atoms that hold them, with the vacuum along +z. The minima and saddles are r²SCAN+rVV10's. The slab is periodic in its plane, so two bonded atoms may be printed a cell apart.", "the path's start": "O57 5.31 11.13 11.64; Si61 7.43 14.05 11.86; O78 3.79 13.13 12.40; Si81 5.12 12.29 12.73; O85 6.39 13.28 12.85; F111 4.95 11.62 14.16; S112 5.60 15.07 15.28; F113 5.61 13.73 16.07; F114 5.38 16.08 16.43; F115 3.90 14.91 15.20; F116 7.24 15.17 15.55", "the saddle": "O57 5.62 11.36 11.70; Si61 7.40 14.13 11.82; O78 3.77 13.14 12.46; Si81 4.84 12.03 12.93; O85 6.40 13.53 12.98; F111 3.87 10.73 13.27; S112 6.84 13.81 14.87; F113 7.73 12.55 14.76; F114 7.25 13.94 16.45; F115 5.24 12.08 14.50; F116 7.92 14.86 14.49", "the path's end": "O57 5.40 11.19 11.70; Si61 7.58 14.31 11.77; O78 3.59 12.87 12.52; Si81 4.56 11.67 12.96; O85 6.64 13.88 13.04; F111 3.76 10.41 13.51; S112 7.03 13.92 14.72; F113 7.93 12.65 14.53; F114 7.54 13.92 16.33; F115 5.34 12.03 14.29; F116 8.12 15.03 14.47"}, "run_times": ["search for the lowest product with the learned potential PET-MAD and D3(BJ) (116 atoms): 602 s on 16 vCPUs (AMD EPYC).", "search for the step's paths with the learned potential PET-MAD and D3(BJ) (116 atoms): 3,191 s on 16 vCPUs (AMD EPYC).", "starts for a second search with the learned potential PET-MAD and D3(BJ) (116 atoms): 414 s on 8 vCPUs (AMD EPYC).", "searches for saddles and their ends with a learned potential, and not DFT (116 atoms): 91 s on one shared H100.", "single points on a second search's paths with the learned potential PET-MAD and D3(BJ) (116 atoms): 118 s on 4 vCPUs (AMD EPYC).", "first guesses at the step's saddles with the learned potential PET-MAD and D3(BJ) (116 atoms): 459 s on 16 vCPUs (Intel Xeon).", "relaxations with a learned potential, and not DFT (116 atoms): 38 s on one shared H100.", "checks of the proposed structures with the learned potential PET-MAD and D3(BJ) (116 atoms): 45 s on 8 vCPUs (AMD EPYC).", "single points of a molecule or a capped cluster in HSE06-D3(BJ), ωB97M-V, r²SCAN+rVV10, in a triple-zeta basis, in PySCF, 2 runs (5 to 11 atoms): 51 to 101 s each on 8 vCPUs (AMD EPYC).", "CCSD(T) of a molecule or a capped cluster in a triple-zeta basis, with MP2 in a quadruple-zeta one, in PySCF, 2 runs (5 to 11 atoms): 57 to 143 s each on 8 vCPUs (AMD EPYC).", "single points of a molecule or a capped cluster in HSE06-D3(BJ), ωB97M-V, r²SCAN+rVV10, in a triple-zeta basis, in PySCF, 3 runs (16 atoms): 157 to 161 s each on 16 vCPUs (AMD EPYC, Intel Xeon).", "CCSD(T) of a molecule or a capped cluster in a triple-zeta basis, with MP2 in a quadruple-zeta one, in PySCF, 3 runs (16 atoms): 1,658 to 2,651 s each on 16 vCPUs (AMD EPYC)."]}